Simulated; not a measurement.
{"series": "Guests put into the same voids of amorphous W₄N, in which only the guest changes", "guest": "Ir", "host": "amorphous W₄N", "what": "One extra Ir atom, put in turn into each cell's roomiest void and the roomiest that lies 4.5 Å or more from that, and the lowest way that was found out of the place in which it comes to rest. That can be the site of a host atom, which it has pushed away. These are single hops, often uphill or with neighbours moving too, and not a path across the film.", "method": "Plane-wave PAW DFT in our DFT code, in neutral cells at the host's own lattice, with a Gaussian smearing of 0.1 eV and no vibrational terms. r²SCAN relaxed the atoms to about 0.025 eV/Å, and ran climbing-image elastic bands to 0.06, at the one k-point (¼, ¼, ¼) and without the program's default test that a top has only one unstable direction. Its energies are single points with a search for lower electronic states, on a shifted 2×2×2 mesh, with a smooth cutoff centred on 570 eV, and are extrapolated to no smearing. PBEsol and RPBE have the same structures, scaled to the host's volume in that functional, with no relaxation or search of their own, so a very low barrier can come out negative. They start from r²SCAN's state, or for a foreign guest from V to Ni afresh, with a moment on it.", "search": "The learned potential PET-MAD-S 1.6 let the guest fall, up to six times, to any lower state that it found within 2 Å or behind a barrier under 0.3 eV. It then pulled it in up to 16 directions until it rested in a well 2 Å or more away, and relaxed up to six of those paths. r²SCAN ran up to four of the lowest. From r²SCAN's start, another learned potential then made bands to up to 32 points around the guest, and r²SCAN ran up to three of the lowest. Where r²SCAN met a lower start, both searches proposed again from there, for up to six rounds in all. r²SCAN's lowest band from the last start that moves the guest 1.8 Å or more is given, with any that ends in a well preferred. In 1 of the voids a like guest's result pointed to a much lower path or site, so its path, or its whole structure with this guest in its place, was tried too, with more rounds from any lower start. ", "definitions": "The solution energy is the cell's with the guest, less the host's and that of an atom of the guest's element. Where the host relaxed to a lower state once the guest was taken out, that state is the reference (host_settled_by_eV). The barrier is the path's top over its start, and the top over the element is the sum of those two. Any settling of the glass along the path counts in its top and end. Where the guest's resting place includes the chief moves of a still lower state, which the same cell reached once a guest was taken out in another run, that one is the reference (host_settled_in_another_run_by_eV). An element's reference is its crystal, relaxed in each functional: face-centred cubic Ir. A rate is (kT/h) exp(−barrier/kT), with that prefactor assumed, for a guest that is already at the start. It ignores the hop back, and so is no rate of diffusion. Neighbours lie within 0.45 Å of the sum of the two covalent radii. Charges and volumes are Bader's, and are null where the program warned of unstable basins at or beside the guest, and for Be, whose charges proved erratic. Moments are Hirshfeld's, and in a host that is otherwise no magnet a small one on the cell alone may be an artefact. atoms_near lists those within 3.6 Å of the guest, by their x, y and z from it in Å. band is at the one k-point, and gives each image's distance of the guest from its start in Å, and its energy in eV. Of the other bands, an unfinished one was usually stopped as too high, so its top is no saddle, and one to no well ends under 0.05 eV below its top. band's_warnings are the program's own codes. estimated_change_at_a_relaxed_volume_eV comes from the pressures and the bulk modulus, and isn't included in any value.", "lab_check": "This missed its check. It rests on three loose measurements of Cu's activation energy, with a mark of 25% on average. The last probably includes the energy of solution, and our mean top over the element is 58% under it. We found no value that we could use for amorphous Ta–N, Ta–Si–N, Ti–Si–N, W–N or a carbide. In 32 scored cases in metallic glasses the same barrier was on average 53% off, and too low in all. So these single hops' barriers and rates shouldn't be taken for those of long-range diffusion. No solution energy was checked.", "known_errors": "Sites differ, so in nitrides and carbides a case's mean solution energy has a standard error of about 0.24 eV (34% of its typical size), and its mean barrier one of 0.23 eV (18%). In other hosts those are 0.16 eV (26%) and 0.18 eV (16%). A missed path leaves a barrier too high, and a missed site leaves a solution energy too high and usually its barrier too low. A settling of the glass that no run exposed counts as binding, and leaves a solution energy too low. The later rounds of the search lowered the first round's top by over 0.1 eV in 161 of 791 voids. In 5% of hops the motion across the top is chiefly the host's, so the barrier of the guest's own step may differ. In 15 cases, a search twice as hard from another seed moved 90 solution energies by a mean of 0.24 eV (31% of their mean size): 22 down and 14 up by over 0.1 eV, and at worst by 2.0. It moved 88 barriers by a mean of 0.29 eV (22% of their mean size): 22 down and 24 up by over 0.1 eV, and at worst by 2.5. It moved those 15 cases' mean barriers by a mean of 0.16 eV (12% of their mean size). Going from the one k-point to the mesh moved 1309 barriers of voids and vacancies by a mean of 0.05 eV (5% of their mean size), and a 3×3×3 mesh then moved 16 voids' barriers by a mean of 0.02 eV (1% of their mean size). VASP's r²SCAN, on the same structures, differed from 23 barriers by a mean of 0.005 eV (0.5% of their mean size). The test of a top's order left 13 voids' barriers unchanged, 12 of them in metallic glasses. Three more, in trial cells of nitrides, gave no comparison, as the repeat found a lower start. No larger cell was tried.", "the_host": {"cells": "3 periodic cells with no surface, chosen from four or five for a low energy and no strong Bragg peak, though so small a cell can be partly ordered or demixed. Learned potentials quenched them from the melt (NEP89, under 1 GPa, at about 200 and 600 K/ps; PET-MAD-S 1.6 at about 1000 K/ps), with springs to keep hot anions from pairing. The learned PET-MAD-S 1.6 annealed each briefly and kept whichever of 550 or more local disturbances, swaps of unlike atoms among them, lowered it, and r²SCAN relaxed it to about zero stress. Such a glass can still settle further, and a deposited film can be more porous, less pure or crystalline.", "atoms_in_a_cell": {"N": 20, "W": 80}, "in_r²SCAN_without_spin": {"density_g_cm3": 17.42, "one_cell's_rough_bulk_modulus_GPa": 300, "states_at_the_Fermi_level_per_eV_and_atom": 0.53, "mean_Bader_charges_e": {"N": -1.56, "W": 0.39}}}, "over_the_voids": {"solution_energy_eV": {"count": 6, "mean": {"r²SCAN": -0.1, "PBEsol": -0.03, "RPBE": -0.05}, "r²SCAN's_range": [-2.26, 1.28], "r²SCAN's_standard_error": 0.51, "methods'_agreement_beyond_0.05_eV": {"on_each_member's_sign": {"agree": 5, "disagree": 0, "too_close_to_tell": 1}, "on_each_pair's_order": {"agree": 15, "disagree": 0}}}, "barrier_eV": {"count": 6, "mean": {"r²SCAN": 1.88, "PBEsol": 1.82, "RPBE": 1.75}, "r²SCAN's_range": [1.26, 2.45], "r²SCAN's_standard_error": 0.21, "methods'_agreement_beyond_0.05_eV": {"on_each_member's_sign": {"agree": 6, "disagree": 0}, "on_each_pair's_order": {"agree": 14, "disagree": 0, "too_close_to_tell": 1}}}, "top_over_the_element_eV": {"count": 6, "mean": {"r²SCAN": 1.78, "PBEsol": 1.79, "RPBE": 1.71}, "r²SCAN's_range": [-0.35, 2.57], "r²SCAN's_standard_error": 0.44, "methods'_agreement_beyond_0.05_eV": {"on_each_member's_sign": {"agree": 6, "disagree": 0}, "on_each_pair's_order": {"agree": 13, "disagree": 0, "too_close_to_tell": 2}}}}, "voids": [{"cell": 1, "solution_energy_eV": {"r²SCAN": 0.05, "PBEsol": 0.02, "RPBE": -0.09}, "barrier_eV": {"r²SCAN": 2.45, "PBEsol": 2.49, "RPBE": 2.3}, "top_over_the_element_eV": {"r²SCAN": 2.5, "PBEsol": 2.52, "RPBE": 2.22}, "end_over_start_eV": {"r²SCAN": 2.08, "PBEsol": 2.17, "RPBE": 1.99}, "log10_of_the_hop's_rate_per_s": {"100 °C": {"r²SCAN": -20.2, "PBEsol": -20.8, "RPBE": -18.2, "spread": 2.6}, "400 °C": {"r²SCAN": -5.2, "PBEsol": -5.5, "RPBE": -4.1, "spread": 1.4}}, "in_r²SCAN": {"start's_distance_from_the_void_Å": 0.8, "at_the_start": {"neighbours": {"W": {"count": 10, "shortest_Å": 2.44, "mean_Å": 2.71}}, "charge_e": -1.42, "volume_Å³": 18.1, "moment_μB": 0.0, "atoms_near": "W 2.12 -0.44 1.13; W -0.76 2.15 1.08; W -2.06 -0.34 -1.53; W 1.96 -0.11 -1.84; W -0.49 -2.49 0.95; W -0.77 1.91 -1.79; W -2.53 -0.28 1.07; W 0.15 -2.38 -1.53; W -0.13 -0.40 2.83; W 2.15 1.96 -0.36; N -1.60 0.86 2.36; N -1.18 -1.58 -2.83; N 1.01 3.14 1.01; W -0.02 -0.06 -3.56"}, "host_atoms_displaced_over_1_Å_at_the_start": {"N": 2}, "rise_in_the_cell's_pressure_on_insertion_GPa": 3.25, "estimated_change_at_a_relaxed_volume_eV": {"solution_energy": -0.17, "barrier": -0.13}, "at_the_top": {"neighbours": {"N": {"count": 1, "shortest_Å": 2.14, "mean_Å": 2.14}, "W": {"count": 11, "shortest_Å": 2.52, "mean_Å": 2.87}}, "charge_e": -1.0, "volume_Å³": 18.5, "moment_μB": 0.0, "atoms_near": "N 0.02 -1.06 -1.85; W 1.32 -2.07 -0.60; W -1.52 0.27 2.06; W 0.56 2.39 -1.05; W -1.83 1.95 -0.14; W 0.56 -1.93 1.90; W 0.63 2.11 1.70; W 1.08 0.40 -2.71; W -2.07 -1.99 0.76; W 2.92 0.45 -0.94; W -1.90 -1.38 -2.14; W 2.85 0.28 1.87; N -0.48 1.38 3.24"}, "moving_most_across_the_top": "the guest", "at_the_end": {"neighbours": {"N": {"count": 1, "shortest_Å": 2.14, "mean_Å": 2.14}, "W": {"count": 11, "shortest_Å": 2.51, "mean_Å": 2.89}}, "charge_e": -1.02, "volume_Å³": 19.2, "moment_μB": 0.0}, "jump_Å": 2.29, "neighbours_left_behind": 4, "other_atoms_that_moved_over_1_Å": ["W 2.6", "N 2.1", "W 1.8"], "band": [[0.0, 0.0], [0.0, 0.96], [0.1, 0.94], [0.3, 1.41], [1.0, 2.14], [1.5, 2.38], [2.3, 1.99]], "other_bands'_tops_eV": ["2.73", "2.72 (unfinished)", "2.76 (unfinished)", "2.76 (unfinished)", "3.34 (unfinished)", "3.46 (unfinished)"], "moved_with_spin": false, "rise_in_the_cell's_pressure_from_start_to_top_GPa": 1.1}}, {"cell": 1, "solution_energy_eV": {"r²SCAN": 1.28, "PBEsol": 1.31, "RPBE": 1.14}, "barrier_eV": {"r²SCAN": 1.28, "PBEsol": 1.17, "RPBE": 1.29}, "top_over_the_element_eV": {"r²SCAN": 2.57, "PBEsol": 2.48, "RPBE": 2.43}, "end_over_start_eV": {"r²SCAN": 0.03, "PBEsol": 0.03, "RPBE": 0.09}, "log10_of_the_hop's_rate_per_s": {"100 °C": {"r²SCAN": -4.4, "PBEsol": -2.9, "RPBE": -4.6, "spread": 1.7}, "400 °C": {"r²SCAN": 3.5, "PBEsol": 4.4, "RPBE": 3.5, "spread": 0.9}}, "in_r²SCAN": {"start's_distance_from_the_void_Å": 3.2, "at_the_start": {"neighbours": {"N": {"count": 1, "shortest_Å": 2.43, "mean_Å": 2.43}, "W": {"count": 11, "shortest_Å": 2.5, "mean_Å": 2.87}}, "charge_e": -1.08, "volume_Å³": 18.6, "moment_μB": 0.0, "atoms_near": "N 0.52 1.31 -1.98; W -1.70 0.16 1.82; W 2.48 -0.54 0.42; W -0.72 2.35 -0.82; W 1.31 -2.00 -1.23; W 0.19 -1.90 1.96; W -2.65 0.04 -0.82; W -1.78 -2.30 0.20; W 1.45 0.56 2.49; W -0.99 0.13 -2.79; N -0.41 -2.97 -1.23; N -1.39 2.82 1.02; W 2.25 2.51 0.45; W 1.82 0.20 -2.94"}, "host_atoms_displaced_over_1_Å_at_the_start": {"N": 1, "W": 1}, "rise_in_the_cell's_pressure_on_insertion_GPa": 3.47, "estimated_change_at_a_relaxed_volume_eV": {"solution_energy": -0.19, "barrier": 0.05}, "at_the_top": {"neighbours": {"W": {"count": 9, "shortest_Å": 2.47, "mean_Å": 2.71}}, "charge_e": -1.25, "volume_Å³": 18.2, "moment_μB": 0.0, "atoms_near": "W -0.53 1.31 2.02; W -2.27 0.33 -0.94; W 2.44 0.50 -0.33; W 0.53 -1.58 1.89; W -1.57 -2.10 0.20; W -0.17 2.56 -0.92; W 1.72 -1.64 -1.43; N 1.13 1.59 -2.10; W -0.45 0.45 -2.91; N 0.03 -2.68 -1.31; W 2.21 0.79 2.28; N -0.92 3.13 0.91; W -1.30 -1.91 -2.64"}, "moving_most_across_the_top": "N, 5.5 Å from the guest", "at_the_end": {"neighbours": {"W": {"count": 9, "shortest_Å": 2.42, "mean_Å": 2.69}}, "charge_e": -1.56, "volume_Å³": 19.2, "moment_μB": 0.0}, "jump_Å": 2.57, "neighbours_left_behind": 8, "other_atoms_that_moved_over_1_Å": ["W 1.9", "W 1.4"], "band": [[0.0, 0.0], [0.2, 0.47], [0.4, 0.94], [0.5, 1.26], [0.6, 1.36], [0.7, 1.29], [0.8, 0.94], [1.0, 1.03], [1.7, 1.08], [2.2, 0.25], [2.6, -0.03]], "other_bands'_tops_eV": ["1.36", "2.40 (unfinished)", "2.68 (unfinished)"], "moved_with_spin": false, "rise_in_the_cell's_pressure_from_start_to_top_GPa": -0.49}}, {"cell": 2, "solution_energy_eV": {"r²SCAN": 0.86, "PBEsol": 0.98, "RPBE": 0.83}, "barrier_eV": {"r²SCAN": 1.26, "PBEsol": 1.17, "RPBE": 1.08}, "top_over_the_element_eV": {"r²SCAN": 2.12, "PBEsol": 2.15, "RPBE": 1.92}, "end_over_start_eV": {"r²SCAN": 0.57, "PBEsol": 0.46, "RPBE": 0.46}, "log10_of_the_hop's_rate_per_s": {"100 °C": {"r²SCAN": -4.1, "PBEsol": -2.9, "RPBE": -1.7, "spread": 2.4}, "400 °C": {"r²SCAN": 3.7, "PBEsol": 4.4, "RPBE": 5.0, "spread": 1.3}}, "in_r²SCAN": {"start's_distance_from_the_void_Å": 1.9, "at_the_start": {"neighbours": {"W": {"count": 9, "shortest_Å": 2.44, "mean_Å": 2.76}}, "charge_e": -1.35, "volume_Å³": 19.7, "moment_μB": 0.0, "atoms_near": "W -0.08 -1.91 1.52; W 0.77 2.26 -0.66; W -2.50 0.00 0.66; W 2.01 0.29 1.75; W 1.66 0.09 -2.14; W -1.06 -0.42 -2.60; W -1.48 -2.33 -0.77; W 2.23 -1.86 -0.45; N -2.68 -0.74 -1.37; N 2.71 1.38 -0.90; N -0.71 3.00 0.81; W -0.72 1.84 2.60; W -2.50 2.46 -0.02"}, "host_atoms_displaced_over_1_Å_at_the_start": {"N": 2, "W": 1}, "rise_in_the_cell's_pressure_on_insertion_GPa": 3.77, "estimated_change_at_a_relaxed_volume_eV": {"solution_energy": -0.22, "barrier": -0.08}, "at_the_top": {"neighbours": {"W": {"count": 10, "shortest_Å": 2.41, "mean_Å": 2.71}}, "charge_e": -1.48, "volume_Å³": 18.1, "moment_μB": 0.0, "atoms_near": "W -0.29 -1.11 2.12; W -1.95 -1.45 -0.33; W 2.37 -0.83 0.01; W 0.02 2.54 0.28; W 1.52 1.21 -1.73; W -1.29 0.96 -2.06; N 2.18 1.47 0.19; W -2.56 0.94 1.13; W 0.39 -1.69 -2.43; W 1.72 1.12 2.20; W 0.39 -3.00 -0.11; N -2.91 0.27 -0.94"}, "moving_most_across_the_top": "W, 2.6 Å from the guest", "at_the_end": {"neighbours": {"W": {"count": 10, "shortest_Å": 2.48, "mean_Å": 2.73}}, "charge_e": -1.4, "volume_Å³": 18.3, "moment_μB": 0.0}, "jump_Å": 2.14, "neighbours_left_behind": 3, "other_atoms_that_moved_over_1_Å": ["W 1.7", "N 1.4"], "band": [[0.0, 0.0], [0.5, 0.49], [0.9, 0.73], [1.0, 1.1], [1.1, 1.25], [1.2, 1.06], [1.5, 0.99], [1.9, 0.86], [2.1, 0.51]], "other_bands'_tops_eV": ["1.45", "2.16 (unfinished)", "3.15 (unfinished)"], "moved_with_spin": false, "rise_in_the_cell's_pressure_from_start_to_top_GPa": 0.66}}, {"cell": 2, "solution_energy_eV": {"r²SCAN": -0.63, "PBEsol": -0.5, "RPBE": -0.58}, "barrier_eV": {"r²SCAN": 2.38, "PBEsol": 2.24, "RPBE": 2.22}, "top_over_the_element_eV": {"r²SCAN": 1.75, "PBEsol": 1.74, "RPBE": 1.64}, "end_over_start_eV": {"r²SCAN": 2.24, "PBEsol": 1.99, "RPBE": 2.06}, "log10_of_the_hop's_rate_per_s": {"100 °C": {"r²SCAN": -19.3, "PBEsol": -17.4, "RPBE": -17.1, "spread": 2.2}, "400 °C": {"r²SCAN": -4.7, "PBEsol": -3.6, "RPBE": -3.5, "spread": 1.2}}, "host_settled_by_eV": {"r²SCAN": 0.21}, "in_r²SCAN": {"start's_distance_from_the_void_Å": 3.4, "at_the_start": {"neighbours": {"W": {"count": 9, "shortest_Å": 2.46, "mean_Å": 2.7}}, "charge_e": -1.39, "volume_Å³": 19.0, "moment_μB": 0.0, "atoms_near": "W 2.23 -0.20 -1.02; W -1.23 -1.64 1.42; W 1.10 2.07 0.85; W -1.94 -0.48 -1.54; W 0.74 -2.47 -0.62; W -1.78 1.85 0.95; W 0.09 0.57 2.73; W -0.54 2.38 -1.50; N -1.93 0.17 2.31; N -0.91 0.70 -2.85; N 2.91 1.08 0.43; W 2.61 -0.30 1.93; N 0.30 -2.99 1.45; N 1.86 0.22 -2.97"}, "host_atoms_displaced_over_1_Å_at_the_start": {"W": 1}, "rise_in_the_cell's_pressure_on_insertion_GPa": 3.39, "estimated_change_at_a_relaxed_volume_eV": {"solution_energy": -0.28, "barrier": -0.02}, "at_the_top": {"neighbours": {"N": {"count": 1, "shortest_Å": 2.06, "mean_Å": 2.06}, "W": {"count": 10, "shortest_Å": 2.43, "mean_Å": 2.89}}, "charge_e": -0.81, "volume_Å³": 18.3, "moment_μB": 0.0, "atoms_near": "N -1.62 0.55 -1.14; W 2.07 -0.46 1.19; W -2.32 -0.44 0.85; N 2.52 -0.11 -0.74; W -0.11 1.49 -2.22; W -0.98 2.47 0.35; W 0.27 -2.35 1.41; W 2.27 1.90 -0.47; W -0.52 -2.82 -0.98; W 0.53 1.68 2.52; W 2.29 -2.17 -0.98; W -2.07 -0.83 -2.67; N -0.30 -1.93 -2.93; N -2.44 -2.30 -1.08"}, "moving_most_across_the_top": "the guest", "at_the_end": {"neighbours": {"N": {"count": 1, "shortest_Å": 1.99, "mean_Å": 1.99}, "W": {"count": 10, "shortest_Å": 2.47, "mean_Å": 2.85}}, "charge_e": -0.76, "volume_Å³": 17.8, "moment_μB": 0.0}, "jump_Å": 2.38, "neighbours_left_behind": 5, "other_atoms_that_moved_over_1_Å": ["N 1.4"], "band": [[0.0, 0.0], [0.1, 0.55], [0.7, 1.87], [1.3, 1.91], [1.7, 2.05], [2.0, 2.33], [2.4, 2.15]], "other_bands'_tops_eV": ["2.40", "3.16 (unfinished)", "3.54 (unfinished)"], "moved_with_spin": false, "rise_in_the_cell's_pressure_from_start_to_top_GPa": 0.13}}, {"cell": 3, "solution_energy_eV": {"r²SCAN": 0.1, "PBEsol": 0.24, "RPBE": 0.25}, "barrier_eV": {"r²SCAN": 2.02, "PBEsol": 2.1, "RPBE": 1.88}, "top_over_the_element_eV": {"r²SCAN": 2.12, "PBEsol": 2.35, "RPBE": 2.13}, "end_over_start_eV": {"r²SCAN": 0.83, "PBEsol": 1.1, "RPBE": 0.75}, "log10_of_the_hop's_rate_per_s": {"100 °C": {"r²SCAN": -14.4, "PBEsol": -15.5, "RPBE": -12.5, "spread": 3.0}, "400 °C": {"r²SCAN": -2.0, "PBEsol": -2.6, "RPBE": -0.9, "spread": 1.7}}, "host_settled_by_eV": {"r²SCAN": 0.07}, "in_r²SCAN": {"start's_distance_from_the_void_Å": 1.7, "at_the_start": {"neighbours": {"N": {"count": 2, "shortest_Å": 1.98, "mean_Å": 2.07}, "W": {"count": 8, "shortest_Å": 2.52, "mean_Å": 2.7}}, "charge_e": -0.66, "volume_Å³": 17.0, "moment_μB": 0.0, "atoms_near": "N -1.53 0.91 -0.87; N -1.49 -1.30 0.84; W 1.72 -1.23 -1.37; W -0.16 0.78 2.47; W 2.03 1.71 0.31; W 0.18 -2.31 1.41; W 0.52 1.21 -2.38; W -2.49 0.61 0.94; W -0.67 2.70 -0.28; W 2.19 -0.59 1.76; N 0.28 -0.78 -2.87"}, "host_atoms_displaced_over_1_Å_at_the_start": {}, "rise_in_the_cell's_pressure_on_insertion_GPa": 2.84, "estimated_change_at_a_relaxed_volume_eV": {"solution_energy": -0.07, "barrier": -0.12}, "at_the_top": {"neighbours": {"W": {"count": 8, "shortest_Å": 2.37, "mean_Å": 2.73}}, "charge_e": -1.04, "volume_Å³": 19.8, "moment_μB": 0.0, "atoms_near": "W 0.73 1.52 1.67; W 0.42 -2.05 -1.16; W -1.77 0.86 -1.68; W 2.25 0.15 -1.47; W 0.53 2.19 -1.73; N -1.52 -1.20 -2.08; W -1.78 2.08 0.86; W 0.77 -0.96 2.78; W 2.86 -0.81 0.83; N -3.02 0.75 -0.11; W -1.68 0.24 3.05; N -2.74 -1.34 1.80; W -0.13 -0.72 -3.47"}, "moving_most_across_the_top": "the guest", "at_the_end": {"neighbours": {"W": {"count": 10, "shortest_Å": 2.38, "mean_Å": 2.78}}, "charge_e": -1.32, "volume_Å³": 19.1, "moment_μB": 0.0}, "jump_Å": 2.6, "neighbours_left_behind": 6, "other_atoms_that_moved_over_1_Å": ["N 1.0"], "band": [[0.0, 0.0], [0.1, 0.21], [0.5, 0.94], [0.9, 1.19], [1.2, 1.29], [1.3, 1.27], [1.4, 1.51], [1.8, 1.95], [2.2, 1.76], [2.4, 1.39], [2.6, 0.9]], "other_bands'_tops_eV": ["2.02", "2.22", "1.29 (to no well)", "2.21 (unfinished)"], "proposed_paths_that_gave_no_band": 1, "moved_with_spin": false, "rise_in_the_cell's_pressure_from_start_to_top_GPa": 1.34}}, {"cell": 3, "doubts": ["Some of these results are doubtful; see the notes after them."], "solution_energy_eV": {"r²SCAN": -2.26, "PBEsol": -2.23, "RPBE": -1.83}, "barrier_eV": {"r²SCAN": 1.91, "PBEsol": 1.74, "RPBE": 1.75}, "top_over_the_element_eV": {"r²SCAN": -0.35, "PBEsol": -0.49, "RPBE": -0.09}, "end_over_start_eV": {"r²SCAN": 0.57, "PBEsol": 0.49, "RPBE": 0.46}, "log10_of_the_hop's_rate_per_s": {"100 °C": {"r²SCAN": -12.8, "PBEsol": -10.6, "RPBE": -10.7, "spread": 2.2}, "400 °C": {"r²SCAN": -1.1, "PBEsol": 0.1, "RPBE": 0.1, "spread": 1.2}}, "host_settled_in_another_run_by_eV": {"r²SCAN": 0.29}, "in_r²SCAN": {"start's_distance_from_the_void_Å": 0.6, "at_the_start": {"neighbours": {"W": {"count": 12, "shortest_Å": 2.56, "mean_Å": 2.84}}, "charge_e": -1.38, "volume_Å³": 18.7, "moment_μB": 0.0, "atoms_near": "W 1.33 -2.17 0.31; W 1.39 1.89 -1.34; W -1.75 0.79 1.91; W 0.92 2.03 1.58; W 2.73 0.21 0.17; W -1.14 0.69 -2.42; W -1.11 2.51 -0.37; W -2.38 -1.41 0.22; W 1.34 -0.96 -2.45; W -0.83 -2.24 -1.80; W 1.35 -0.66 2.63; W -1.02 -1.95 2.52; N -0.58 -0.14 3.35"}, "host_atoms_displaced_over_1_Å_at_the_start": {"N": 6, "W": 1}, "rise_in_the_cell's_pressure_on_insertion_GPa": 0.73, "estimated_change_at_a_relaxed_volume_eV": {"solution_energy": -0.01, "barrier": -0.01}, "at_the_top": {"neighbours": {"W": {"count": 12, "shortest_Å": 2.6, "mean_Å": 2.87}}, "charge_e": -1.24, "volume_Å³": 19.0, "moment_μB": 0.0, "atoms_near": "W 1.48 -2.14 -0.03; W -2.13 -1.49 -0.24; W -1.05 2.36 -0.64; W 1.05 2.08 1.31; W 1.52 -0.57 2.29; W 1.46 1.86 -1.62; W -1.01 0.65 -2.65; W 2.90 0.19 -0.17; W -0.80 -1.88 2.21; W -2.61 0.50 1.46; W 1.48 -0.81 -2.55; W -0.61 -2.31 -2.23; N -0.20 -0.28 3.45"}, "moving_most_across_the_top": "W, 3.0 Å from the guest", "at_the_end": {"neighbours": {"W": {"count": 11, "shortest_Å": 2.62, "mean_Å": 2.8}}, "charge_e": -1.24, "volume_Å³": 18.4, "moment_μB": 0.0}, "jump_Å": 2.75, "neighbours_left_behind": 5, "other_atoms_that_moved_over_1_Å": ["W 2.1", "N 1.8", "W 1.7", "N 1.5", "W 1.4", "W 1.2", "N 1.0"], "band": [[0.0, 0.0], [0.1, 0.39], [0.2, 1.35], [0.4, 1.87], [0.2, 0.6], [1.1, 1.57], [1.9, 1.68], [2.1, 1.67], [2.2, 1.28], [2.4, 1.0], [2.8, 0.68]], "band's_warnings": ["neb_end_point"], "other_bands'_tops_eV": ["2.88 (unfinished)", "3.47 (unfinished)", "3.80 (unfinished)", "5.20 (unfinished)", "6.59 (unfinished)"], "moved_with_spin": false, "rise_in_the_cell's_pressure_from_start_to_top_GPa": 0.2}, "notes_on_the_results": {"doubts": ["The motion across the top is chiefly that of other atoms, so the barrier of the hopping atom's own step may differ."]}}], "run_times": ["a search for paths on the learned potential PET-MAD-S 1.6 (101 atoms): 3,441 s on 16 vCPUs (AMD EPYC).", "r²SCAN relaxations and elastic bands in our DFT code, for a guest in a void, 6 runs (101 atoms): 736 to 2,340 s each on 16 vCPUs (AMD EPYC).", "searches for saddles and their ends with a learned potential, and not DFT, 8 runs (101 atoms): 81 to 162 s each on one shared H100.", "r²SCAN relaxations and elastic bands in our DFT code, for a guest in a void, 7 runs (101 atoms): 61 to 112 s each on one H200.", "a search for paths on the learned potential PET-MAD-S 1.6, 2 runs (101 atoms): 740 to 2,042 s each on 4 vCPUs (AMD EPYC, Intel Xeon).", "searches for lower electronic states, and single points in r²SCAN, PBEsol and RPBE, in our DFT code, 7 runs (100 to 101 atoms): 29 to 108 s each on one H200.", "r²SCAN relaxations and elastic bands in our DFT code, for a guest in a void, 4 runs (101 atoms): 42 to 111 s each on one H100.", "searches for lower electronic states, and single points in r²SCAN, PBEsol and RPBE, in our DFT code (101 atoms): 105 s on one H100.", "r²SCAN relaxation of an element's crystal in our DFT code (1 atoms): 9 s on 8 vCPUs (AMD EPYC).", "PBEsol relaxation of an element's crystal in our DFT code (1 atoms): 7 s on 8 vCPUs (AMD EPYC).", "RPBE relaxation of an element's crystal in our DFT code (1 atoms): 7 s on 8 vCPUs (AMD EPYC).", "searches for lower electronic states, and single points in r²SCAN, PBEsol and RPBE, in our DFT code, 3 runs (100 atoms): 873 to 1,026 s each on 16 vCPUs (AMD EPYC)."]}